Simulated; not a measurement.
{"formula": "Tl2Zn(SeO4)2·6H2O", "space_group": "P2_1/c", "property": "Bader charges", "method": {"name": "r²SCAN, with Bader's analysis of the density", "program": "our DFT code", "known_error": "In our tests on over 100 crystals, our DFT code's and VASP's mean charges of an element differed by 0.01 e in the median, and by about 0.3 e at most, in perchlorates, where our DFT code's match a calculation with all the electrons."}, "notes": ["Sites are numbered by element in the order of the structure's list, and are given only where an element's atoms differ by 0.05 e or more.", "A Bader charge is not an oxidation state: in a salt it's usually smaller, and in an alloy it also counts how the atoms share the space.", "Our own script averages the atoms' charges, and gives any maximum of the density on a bond between two like atoms of a non-metal or metalloid to those atoms.", "The values leave out spin–orbit coupling.", "The remaining notes are on the crystal's structure and ground state.", "The gap in r²SCAN is typically 20 to 30% too narrow, by our tests.", "With spin–orbit coupling a gap in r²SCAN is usually too narrow, so it needn't be nearer the real one than the gap without."], "caution": "The crystal's structure or ground state is in some doubt; see the notes after the results.", "values": {"mean_charges_e": {"Tl": 0.85, "Zn": 1.45, "H": 0.64, "Se": 2.94, "O": -1.19}, "charges_of_unlike_sites_e": {"O1": -1.15, "O2": -1.26, "O3": -1.25, "O4": -1.13, "O5": -1.26, "O6": -1.15, "O7": -1.15}, "mean_basin_volumes_Å3": {"Tl": 31.2, "Zn": 8.8, "H": 1.7, "Se": 8.7, "O": 17.4}}, "structure": {"cell": {"a": 6.32, "b": 12.525, "c": 9.294, "beta": 105.17}, "sites": [["Tl", "4e", 0.3483, 0.1557, 0.6384], ["Zn", "2a", 0, 0, 0], ["H", "4e", 0.0051, 0.1859, 0.8573], ["H", "4e", 0.0669, 0.5966, 0.7649], ["H", "4e", 0.0984, 0.1235, 0.2467], ["H", "4e", 0.3183, 0.0866, 0.2105], ["H", "4e", 0.3256, 0.6399, 0.5254], ["H", "4e", 0.3357, 0.5555, 0.4032], ["Se", "4e", 0.2654, 0.6338, 0.09], ["O", "4e", 0.031, 0.6771, 0.1166], ["O", "4e", 0.0327, 0.1115, 0.834], ["O", "4e", 0.1664, 0.1089, 0.1654], ["O", "4e", 0.2239, 0.5628, 0.9367], ["O", "4e", 0.2951, 0.5646, 0.4974], ["O", "4e", 0.3947, 0.5576, 0.231], ["O", "4e", 0.4247, 0.7368, 0.0813]], "relaxed_in": "r²SCAN", "starting_structure": "a calculated one from the Materials Project"}, "ground_state": {"method": "r²SCAN", "program": "our DFT code", "energy_above_hull_meV_per_atom": 0, "magnetic_order": "none"}, "notes_on_the_results": {"notes": ["The remaining notes are on the crystal's structure and ground state.", "The ground state's band edges weren't searched for again with spin–orbit coupling, so its gap with that may be too wide."]}, "run_times": {"this_property": ["Our DFT code, r²SCAN single point with Bader charges (62 atoms, 63 k-points): 71 s on 16 vCPUs (AMD EPYC)."]}}